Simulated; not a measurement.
{"formula": "Y3AsTe3", "space_group": "P6_3/m", "property": "electric field gradients and quadrupole couplings", "method": {"name": "r²SCAN+rVV10", "program": "dft", "known_error": "In our tests on 74 crystals, 83 quadrupole couplings of various elements lay typically 10% from the measured ones, and within 25% four times in five, though small ones can be far off."}, "notes": ["The gradients are for atoms at rest. Vzz is the tensor's principal value of largest size. A coupling is the size of eQVzz/h, for the isotope's tabulated quadrupole moment Q (Stone, IAEA, INDC(NDS)-0833, 2021).", "Spin–orbit coupling is left out, which can move the gradients at and beside Te. In our tests it moved some heavy elements' by next to nothing, and Bi's in Bi₂Se₃ by over half.", "The remaining notes are on the crystal's structure and ground state.", "The ground state's two gaps alone don't show whether spin–orbit coupling has inverted the bands.", "With spin–orbit coupling a gap in r²SCAN+rVV10 is usually too narrow, unless the bands are inverted, so it needn't be nearer the real one than the gap without."], "caution": "Some of these results are doubtful; see the notes after them.", "structure": {"cell": {"a": 11.905, "c": 4.155}, "sites": [["Y", "6h", 0.4901, 0.1485, 0.25], ["As", "2c", "1/3", "2/3", 0.25], ["Te", "6h", 0.36, 0.3159, 0.25]], "relaxed_in": "r²SCAN+rVV10", "starting_structure": "a calculated one from the Open Quantum Materials Database"}, "values": {"sites": {"Y": {"Vzz_1e21_V_per_m2": -2.6, "asymmetry": 0.96}, "As": {"Vzz_1e21_V_per_m2": 4.47, "asymmetry": 0.0, "Vzz_axis": "along c", "isotope": "75As", "quadrupole_coupling_size_MHz": 33.6, "highest_NQR_line_MHz": 16.8}, "Te": {"Vzz_1e21_V_per_m2": -8.69, "asymmetry": 0.33}}}, "ground_state": {"method": "r²SCAN+rVV10", "program": "dft", "energy_above_hull_meV_per_atom": 125, "magnetic_order": "none"}, "notes_on_the_results": {"notes": ["By Löwdin's projections, As's p orbital along the axis of Vzz holds 1.33 electrons, and the two across it 1.41 each on average. These counts move charge from anions to cations, so they compare only between sites with like neighbours, and to about 0.03 electron. In our tests an imbalance of under 0.2 electron followed the gradient poorly.", "Where the asymmetry is near 1, Vzz's sign and axis say little.", "The remaining notes are on the crystal's structure and ground state.", "In r²SCAN+rVV10, a gap as narrow as this crystal's is often half the real one, or less."]}, "run_times": {"this_property": ["r²SCAN+rVV10 single point with electric field gradients (14 atoms, 144 k-points): 12 s on 16 vCPUs (AMD EPYC).", "r²SCAN+rVV10 single point (14 atoms, 144 k-points): 14 s on 16 vCPUs (AMD EPYC).", "Together these used 6.9 vCPU-minutes."]}}